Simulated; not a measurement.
{"material": "amorphous SiO₂/largely crystalline HfO₂ with an oxide layer of 50% Lu and 50% P", "family": "dipole layers between amorphous silica and largely crystalline hafnia", "design": {"dopant": "P", "codopant": "Lu", "share": 50}, "added_cations_1e14_per_cm2": {"Lu": 3.63, "P": 3.63}, "method": "Learned potentials made this structure. NEP89 quenched the two films, and PET-MAD relaxed them, and then, with every mass set to 25 u, melted the middle of the stack at 5000 K, held it at 3200 K for 4.5 ps, cooled it to 1400 K in 9 ps and then to 100 K, and relaxed it. r²SCAN at 500 eV (PAW, Γ point, dipole correction) then relaxed it for up to 12 steps, towards 0.12 eV/Å. Atoms tagged 0 stayed where the potentials put them, and those tagged 2 moved as one body. The undoped stacks' and crystalline oxides' values were calculated beforehand in the DFT code, with the same PAW files. A threshold shift is the vacuum step of a blank, which is the same stack with a layer of HfO₂, less this stack's. In trials with P alone, no chain of bonds joined the silica to the hafnia in 3 of 16 cells. The shift of such a cell is that of two separate faces with the oxide between them, and not of a bonded gate stack.", "check_against_measurements": "This method missed its check: for six elements, differences between mean shifts were 0.32 V off, where 0.25 was allowed and predicting no change gives 0.44. That supports a large change's direction, and not its size. The other quantities are unchecked. No measured shift was compared for Lu. No measured shift was compared for P.", "limits": "There is no silicon channel, gate metal or fixed charge, and the layer was put at the interface by hand. The potentials have no explicit long-range electrostatics. PET-MAD's energies favour large dipoles more than r²SCAN's do, so it probably exaggerates differences between layers. The slab's free faces can set its gap. The melt's height is fixed by an assumed volume for each oxide, which the added thickness mostly repeats.", "note": "This is one small glass. Its step scatters from glass to glass by 0.6 to 1.2 V, depending on the layer, so only the mean of many is a prediction. A state's shares are as the DFT code divides it among the atoms, and another division would give other shares.", "zero_of_the_shifts": "The blank only adds HfO₂ to HfO₂, which should shift nothing, yet its vacuum step lies 0.26 ± 0.05 V from that of the stack with no layer, for an unknown cause. So the zero of these shifts is unsure by about that much, and those from the blank were mostly more negative than the measured ones.", "threshold_shift_of_all_cells_V": {"mean": -0.295, "standard_error": 0.094, "cells": 126, "mean_from_the_stack_with_no_layer": -0.034}, "r2SCAN": {"vacuum_step_hafnia_less_silica_eV": -1.921, "slab_gap_eV": 3.998, "highest_filled_state_shares": {"O": 0.91, "Si": 0.03, "Hf": 0.0, "P": 0.0, "Lu": 0.06}, "lowest_empty_state_shares": {"O": 0.39, "Si": 0.0, "Hf": 0.61, "P": 0.0, "Lu": 0.0}, "threshold_shift_V": 0.499, "largest_force_left_eV_per_angstrom": 0.113, "dopants": {"Lu": {"effective_coordination_number": 5.17, "oxygen_bond_angstrom": 2.205, "share_of_its_oxygens_on_Si": 0.29, "share_of_its_oxygens_on_Hf": 0.35}, "P": {"effective_coordination_number": 3.93, "oxygen_bond_angstrom": 1.542, "share_of_its_oxygens_on_Si": 0.12, "share_of_its_oxygens_on_Hf": 0.5}}, "Si_O_Si_bridges": 43, "oxygens_on_one_Si": 10, "O_O_bonds": 0}, "structure_from_the_learned_potentials": {"cell_angstrom": [10.5, 10.5, 30.0], "elements": "O O Si O O O O O O Si Si O Si Si Si O O O Si O O O Si O O O Si Si O O Si O O O Si O Si O O Si O O O O O Si O Si O Si Si O O Si Si Si O O O O O Si O O O O Si Si O O O O Hf Hf O Hf O O Hf O Hf O O Hf Hf O Hf O Hf O O O O O O Hf O O O O O Hf O Hf O O Hf Hf O O Hf O O O O O O O O O Hf O O O O Hf O O Hf Hf Hf O O Hf O Hf Hf O O O O O Hf O P O P O O O O Lu Lu O Lu P O O O O O O O O O Lu P O", "tags": "100001000111110101000100000111101001000111011101100111001001000100101010111212121111222121222211111122111121212122212122121122121111222222221122111111111111111111111111", "positions_angstrom": [[5.103, 4.115, 10.338], [2.27, 1.735, 8.593], [4.449, 5.534, 6.395], [8.019, 7.15, 5.402], [8.524, 3.012, 6.627], [0.983, 4.322, 10.486], [5.318, 6.712, 5.654], [0.569, 9.319, 8.842], [6.514, 10.289, 7.893], [2.805, 0.768, 9.785], [3.356, 7.045, 12.094], [5.988, 8.482, 10.017], [0.253, 0.779, 11.599], [4.559, 3.186, 16.132], [6.81, 8.898, 8.71], [9.561, 10.191, 11.439], [5.598, 1.404, 6.03], [8.334, 9.033, 9.302], [6.651, 0.181, 6.294], [6.735, 7.722, 7.6], [9.37, 0.597, 8.046], [4.332, 3.254, 12.667], [8.494, 4.187, 7.74], [1.124, 5.967, 8.518], [9.398, 8.479, 7.093], [2.342, 7.92, 7.371], [1.857, 1.486, 7.005], [10.052, 3.565, 10.311], [3.981, 1.581, 10.542], [2.529, 6.561, 10.714], [8.679, 9.67, 12.746], [7.057, 4.287, 8.44], [4.237, 4.337, 15.059], [2.818, 5.676, 6.301], [5.484, 4.293, 8.784], [3.419, 2.628, 17.122], [4.62, 2.615, 6.527], [8.17, 0.663, 5.858], [8.886, 5.684, 7.323], [6.443, 7.829, 11.45], [2.613, 8.332, 12.647], [7.552, 6.602, 11.354], [1.88, 10.378, 6.773], [5.0, 7.283, 11.966], [10.172, 2.131, 10.969], [1.143, 5.92, 10.177], [4.791, 5.529, 7.99], [3.407, 4.24, 13.63], [7.273, 8.929, 12.309], [1.972, 9.331, 8.006], [1.638, 6.504, 7.051], [8.862, 4.338, 11.102], [0.607, 0.83, 13.184], [8.937, 5.834, 11.694], [9.27, 1.555, 6.723], [6.573, 7.714, 5.98], [4.902, 9.873, 15.964], [0.367, 1.914, 6.446], [4.869, 4.063, 5.795], [9.702, 8.829, 13.623], [4.868, 2.918, 8.129], [9.285, 6.987, 6.441], [3.149, 9.836, 8.998], [6.312, 2.088, 11.592], [9.59, 3.572, 8.768], [6.321, 9.27, 5.508], [4.881, 2.751, 11.213], [9.541, 9.507, 8.349], [1.653, 0.437, 10.864], [3.066, 2.214, 6.208], [10.284, 6.516, 11.002], [0.346, 6.641, 6.05], [4.821, 4.577, 20.435], [8.597, 4.538, 20.256], [3.166, 0.659, 20.823], [3.156, 0.731, 23.06], [6.537, 0.323, 20.969], [8.406, 9.822, 22.582], [6.789, 2.387, 18.334], [6.655, 7.417, 24.595], [3.374, 1.886, 19.008], [9.634, 0.557, 18.308], [5.876, 3.666, 16.92], [8.491, 0.351, 20.276], [10.156, 5.978, 23.072], [3.152, 4.604, 24.545], [8.409, 3.314, 24.168], [0.471, 2.396, 17.096], [4.907, 8.565, 24.166], [7.271, 7.866, 17.127], [1.407, 7.094, 22.779], [4.905, 1.849, 22.775], [4.906, 7.096, 22.777], [3.154, 9.855, 24.528], [8.036, 2.301, 19.974], [6.168, 9.513, 17.586], [0.075, 7.869, 17.149], [5.208, 2.831, 19.511], [10.062, 5.695, 21.052], [5.124, 8.415, 19.038], [10.154, 7.416, 24.594], [3.156, 5.978, 23.072], [2.846, 3.462, 20.086], [1.317, 4.819, 20.409], [5.224, 0.185, 13.59], [10.394, 3.87, 19.353], [6.655, 5.981, 23.069], [6.626, 1.743, 13.461], [10.16, 2.164, 24.588], [8.565, 6.205, 18.859], [8.406, 8.568, 24.166], [4.858, 5.693, 18.726], [8.411, 4.573, 22.589], [1.41, 1.848, 22.77], [1.402, 9.82, 22.581], [10.328, 0.732, 21.008], [6.658, 9.86, 24.538], [1.59, 0.655, 18.613], [4.911, 9.821, 22.582], [10.161, 4.606, 24.546], [1.278, 9.882, 20.447], [3.156, 2.161, 24.595], [2.923, 8.668, 20.325], [1.566, 6.223, 19.147], [4.902, 4.57, 22.589], [4.905, 3.314, 24.17], [4.811, 0.432, 18.721], [6.656, 4.607, 24.54], [3.356, 7.088, 19.096], [4.775, 9.844, 20.44], [9.063, 8.045, 18.418], [3.308, 5.884, 20.947], [8.405, 7.097, 22.777], [10.158, 0.729, 23.062], [6.656, 2.167, 24.591], [1.406, 8.564, 24.166], [6.656, 0.731, 23.063], [3.158, 7.414, 24.598], [10.155, 9.858, 24.537], [8.407, 1.848, 22.775], [10.253, 8.802, 19.887], [2.614, 7.568, 17.285], [1.409, 3.313, 24.168], [1.406, 4.569, 22.586], [1.312, 7.133, 16.537], [2.056, 3.487, 13.955], [8.605, 4.494, 14.49], [1.506, 7.574, 15.119], [8.239, 5.29, 15.759], [8.12, 0.556, 13.484], [0.627, 0.174, 16.237], [10.011, 4.332, 17.249], [1.266, 9.236, 13.929], [2.925, 0.407, 14.743], [0.945, 2.063, 14.832], [0.394, 0.903, 17.55], [3.272, 5.714, 13.04], [5.049, 1.833, 15.232], [6.696, 5.238, 20.798], [7.035, 0.794, 17.254], [7.71, 9.425, 19.092], [7.459, 3.576, 14.025], [9.788, 3.603, 14.946], [7.988, 4.005, 18.179], [9.0, 5.513, 13.359], [6.805, 5.731, 17.473], [4.428, 0.342, 14.882], [1.021, 5.632, 16.601]]}, "structure_after_r2SCAN": {"cell_angstrom": [10.5, 10.5, 30.0], "elements": "O O Si O O O O O O Si Si O Si Si Si O O O Si O O O Si O O O Si Si O O Si O O O Si O Si O O Si O O O O O Si O Si O Si Si O O Si Si Si O O O O O Si O O O O Si Si O O O O Hf Hf O Hf O O Hf O Hf O O Hf Hf O Hf O Hf O O O O O O Hf O O O O O Hf O Hf O O Hf Hf O O Hf O O O O O O O O O Hf O O O O Hf O O Hf Hf Hf O O Hf O Hf Hf O O O O O Hf O P O P O O O O Lu Lu O Lu P O O O O O O O O O Lu P O", "tags": "100001000111110101000100000111101001000111011101100111001001000100101010111212121111222121222211111122111121212122212122121122121111222222221122111111111111111111111111", "positions_angstrom": [[5.092, 4.124, 10.333], [2.27, 1.735, 8.593], [4.449, 5.534, 6.395], [8.019, 7.15, 5.402], [8.524, 3.012, 6.627], [0.964, 4.351, 10.502], [5.318, 6.712, 5.654], [0.569, 9.319, 8.842], [6.514, 10.289, 7.893], [2.793, 0.761, 9.78], [3.336, 7.059, 12.081], [5.961, 8.495, 9.997], [0.232, 0.762, 11.574], [4.559, 3.167, 16.03], [6.81, 8.898, 8.71], [9.529, 10.189, 11.409], [5.598, 1.404, 6.03], [8.333, 9.027, 9.299], [6.651, 0.181, 6.294], [6.735, 7.722, 7.6], [9.37, 0.597, 8.046], [4.489, 3.211, 12.659], [8.494, 4.187, 7.74], [1.124, 5.967, 8.518], [9.398, 8.479, 7.093], [2.342, 7.92, 7.371], [1.857, 1.486, 7.005], [10.042, 3.576, 10.313], [3.954, 1.583, 10.55], [2.486, 6.617, 10.709], [8.635, 9.686, 12.711], [7.057, 4.287, 8.44], [4.21, 4.328, 14.987], [2.818, 5.676, 6.301], [5.484, 4.293, 8.784], [3.374, 2.599, 16.966], [4.62, 2.615, 6.527], [8.17, 0.663, 5.858], [8.886, 5.684, 7.323], [6.409, 7.847, 11.429], [2.592, 8.302, 12.727], [7.513, 6.615, 11.328], [1.88, 10.378, 6.773], [4.967, 7.335, 11.957], [10.172, 2.146, 10.991], [1.12, 5.945, 10.168], [4.791, 5.529, 7.99], [3.465, 4.205, 13.521], [7.235, 8.945, 12.285], [1.972, 9.331, 8.006], [1.638, 6.504, 7.051], [8.839, 4.355, 11.077], [0.579, 0.771, 13.161], [8.908, 5.861, 11.64], [9.27, 1.555, 6.723], [6.573, 7.714, 5.98], [4.909, 9.87, 15.785], [0.367, 1.914, 6.446], [4.869, 4.063, 5.795], [9.621, 8.826, 13.613], [4.868, 2.918, 8.129], [9.285, 6.987, 6.441], [3.149, 9.836, 8.998], [6.362, 2.041, 11.44], [9.59, 3.572, 8.768], [6.321, 9.27, 5.508], [4.921, 2.726, 11.15], [9.541, 9.507, 8.349], [1.626, 0.424, 10.839], [3.066, 2.214, 6.208], [10.243, 6.547, 10.945], [0.346, 6.641, 6.05], [4.825, 4.627, 20.267], [8.592, 4.588, 20.101], [3.178, 0.702, 20.65], [3.156, 0.771, 22.886], [6.533, 0.346, 20.823], [8.406, 9.862, 22.407], [6.754, 2.312, 18.25], [6.655, 7.458, 24.42], [3.363, 1.913, 18.887], [9.711, 0.1, 18.055], [5.857, 3.64, 16.845], [8.486, 0.22, 20.179], [10.156, 6.018, 22.897], [3.152, 4.644, 24.371], [8.409, 3.354, 23.994], [0.322, 2.151, 16.948], [4.907, 8.605, 23.991], [7.309, 7.882, 16.942], [1.407, 7.134, 22.605], [4.905, 1.889, 22.6], [4.906, 7.137, 22.602], [3.154, 9.895, 24.354], [8.11, 2.16, 19.743], [6.204, 9.524, 17.381], [0.13, 7.784, 17.106], [5.188, 2.847, 19.438], [10.047, 5.736, 20.886], [5.072, 8.483, 18.803], [10.154, 7.457, 24.42], [3.156, 6.018, 22.897], [2.818, 3.537, 19.857], [1.31, 4.909, 20.226], [5.201, 0.232, 13.424], [10.392, 3.921, 19.19], [6.655, 6.021, 22.894], [6.617, 1.786, 13.333], [10.16, 2.204, 24.414], [8.5, 6.248, 18.746], [8.406, 8.608, 23.992], [4.875, 5.732, 18.568], [8.411, 4.613, 22.414], [1.41, 1.888, 22.595], [1.402, 9.86, 22.407], [10.347, 0.75, 20.824], [6.658, 9.9, 24.363], [1.622, 0.549, 18.44], [4.912, 9.861, 22.408], [10.161, 4.646, 24.371], [1.223, 9.837, 20.288], [3.156, 2.201, 24.42], [2.93, 8.72, 20.145], [1.527, 6.413, 19.093], [4.902, 4.61, 22.415], [4.906, 3.354, 23.995], [4.9, 0.531, 18.56], [6.657, 4.647, 24.365], [3.37, 7.132, 18.913], [4.771, 9.89, 20.246], [9.052, 8.072, 18.281], [3.321, 5.934, 20.773], [8.405, 7.137, 22.603], [10.158, 0.769, 22.887], [6.656, 2.207, 24.416], [1.406, 8.604, 23.992], [6.656, 0.772, 22.888], [3.159, 7.454, 24.423], [10.156, 9.898, 24.362], [8.408, 1.888, 22.6], [10.126, 8.775, 19.9], [2.647, 7.39, 17.043], [1.409, 3.353, 23.993], [1.406, 4.609, 22.412], [1.271, 6.952, 16.436], [2.105, 3.438, 13.734], [8.649, 4.467, 14.369], [1.306, 7.294, 14.977], [8.281, 5.196, 15.682], [8.089, 0.578, 13.436], [0.795, -0.036, 16.042], [9.92, 4.136, 17.092], [1.172, 9.159, 14.002], [2.951, 0.509, 14.637], [1.091, 2.016, 14.724], [0.436, 0.648, 17.349], [3.329, 5.669, 12.936], [5.101, 1.834, 15.14], [6.692, 5.281, 20.663], [7.106, 0.788, 17.099], [7.622, 9.373, 18.983], [7.489, 3.586, 13.887], [9.842, 3.571, 14.778], [7.93, 3.998, 18.112], [9.015, 5.548, 13.303], [6.809, 5.733, 17.335], [4.446, 0.378, 14.734], [0.974, 5.461, 16.635]]}, "run_times": ["melt and quench of 2 cells with the learned potential PET-MAD, 64 runs (168 atoms): 2,691 to 5,800 s each on 4 vCPUs (AMD EPYC, Intel Xeon).", "r²SCAN relaxation, 128 runs (168 atoms): 142 to 1,393 s each on 16 vCPUs (AMD EPYC, Intel Xeon).", "HSE06 single point, 4 runs (168 atoms): 432 to 876 s each on 16 vCPUs (AMD EPYC, Intel Xeon)."]}